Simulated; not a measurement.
{"formula": "Ag2ReBr6", "space_group": "R-3", "property": "refractive index and optical absorption", "method": {"name": "r²SCAN+rVV10 by independent particles, moved to HSE06's gap, without excitons, local fields, phonons or spin–orbit coupling", "program": "dft", "known_error": "We have no test on magnets, and in our tests on 54 other crystals with direct gaps over 1.2 eV, it missed the refractive index measured below the gap by 3% on average."}, "notes": ["In a magnet one shift for all transitions is crude, and those within an ion's own shell, which colour many such crystals, are missing. Its magnetic order, with its orbitals, has less symmetry than the given structure, and so adds to any difference between polarisations. Domains, or warmth, would average that part out. Local fields would lower the index and the absorption most for light polarised perpendicular to its layers. In our tests on four layered semiconductors, that index less the one within the layers was 0.2 to 0.6 too high, so a large birefringence may be half the real one, and a small one many times too small or of the wrong sign. If p, d or f levels of Re form a band edge, spin–orbit coupling mixes them, which can brighten a weak or forbidden transition, though not one that parity forbids, and can shrink the spread between polarisations.", "Spin–orbit coupling, which is left out, may change the gap and this spectrum.", "The onsets share the error of HSE06's gap. In our one test on a magnet of a 4d or 5d metal HSE06's gap was about 2 eV wider than the measured one, and in 44 magnetic insulators of 3d metals it missed by 0.7 eV on average.", "The remaining notes are on the crystal's structure and ground state.", "Without a U, the gap in r²SCAN+rVV10 of a compound with moments on an open d shell can be several times too narrow.", "With spin–orbit coupling a gap in r²SCAN+rVV10 is usually too narrow, so it needn't be nearer the real one than the gap without.", "The magnetic orders were compared without spin–orbit coupling, which is strong on Re, and can change which is lowest.", "r²SCAN+rVV10 can choose the wrong magnetic order, or give one to a crystal that really has none."], "caution": "Some of these results are doubtful; see the notes after them.", "values": {"refractive_index_at_long_wavelengths": 2.27, "electronic_permittivity": 5.13, "refractive_index_at_589_nm": 2.49, "refractive_index_at_589_nm_by_polarisation": {"across c": 2.56, "along c": 2.35}, "birefringence_at_long_wavelengths": 0.132, "birefringence_at_589_nm": 0.236, "abbe_number": null, "onset_of_direct_absorption_at_1_per_μm_eV": 2.4, "onset_above_band_gap_eV": 0.08, "onset_of_direct_absorption_at_10_per_μm_eV": 2.59, "direct_absorption_at_589_nm_per_μm": 0, "efficiency_of_an_ideal_solar_cell_0.5_μm_thick_by_direct_absorption_percent": 13.7}, "structure": {"cell": {"a": 6.871, "c": 17.711}, "sites": [["Ag", "6c", 0, 0, 0.3051], ["Re", "3a", 0, 0, 0], ["Br", "18f", 0.0317, 0.3127, 0.083]], "relaxed_in": "r²SCAN+rVV10", "starting_structure": "a calculated one, made by putting other elements into a structure from the Materials Project or the Crystallography Open Database and relaxing it with the learned potential PET-OMat"}, "ground_state": {"method": "r²SCAN+rVV10", "program": "dft", "energy_above_hull_meV_per_atom": 0, "magnetic_order": "antiferromagnetic"}, "notes_on_the_results": {"notes": ["Every transition is moved up by 0.95 eV, which makes the least direct gap 2.39 eV, as in HSE06. The band gap in HSE06 is 2.32 eV, and without phonons nothing is absorbed between the two.", "The transition across r²SCAN+rVV10's least direct gap is weak: its Kane energy 2|p|²/m is 0.10 eV, as a mean over polarisations (0.15 across c and 0.00 along c). The first transition at that point whose mean Kane energy is 1 eV or more lies 2.57 eV higher.", "Some polarisation reaches 1 per μm at 2.39 eV, and at 2.50 eV all of them do, a spread of 0.12 eV. By axis, it is first reached at 2.39 eV across c and 2.41 eV along c.", "Up to 9 eV, the mean ε₂, smoothed by 0.1 eV, has peaks of 3.9 at 2.8 eV, 2.3 at 4.0 eV, 4.6 at 6.4 eV and 5.8 at 8.1 eV.", "The mean index rises by 0.5547 from 656 to 486 nm, for an Abbe number of 2.7, which doesn't count, since the crystal absorbs at or near those wavelengths.", "Sunlight (AM1.5G) offers 8.7 mA/cm² above the band gap of 2.32 eV, of which a film 500 nm thick on a mirror, with no reflection at its front, absorbs 7.4 by direct transitions. With only the radiative loss of a perfect absorber with that gap, a film's efficiency would be 13.7%.", "The order of its spins splits polarisations that the given structure makes alike, so the spread of the onsets is unsure, and the birefringence may owe something to that order.", "The remaining notes are on the crystal's structure and ground state.", "The crystal's relaxation moved far from the starting structure.", "A non-collinear magnetic order, of which none was calculated, is likely to be lower.", "In its magnetic order, a distortion shifts atoms by up to 0.01 Å, which is averaged out in the structure that is given."]}, "run_times": {"this_property": ["HSE06 single point with band energies (18 atoms, 18 k-points, bands at 7 k-points, spin-polarised): 72 s on 16 vCPUs (AMD EPYC).", "r²SCAN+rVV10 single point with independent-particle optics (18 atoms, 90 k-points, 192 bands, k·p interpolation between the k-points, spin-polarised): 1.9 min on 16 vCPUs (AMD EPYC).", "r²SCAN+rVV10 single point with independent-particle optics (18 atoms, 90 k-points, 1 k-point for the optics, 38 empty bands, spin-polarised): 2.0 min on 16 vCPUs (Intel Xeon).", "Together these used 82 vCPU-minutes."]}}